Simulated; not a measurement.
{"formula": "Rb2PtHgH6", "space_group": "P-3m1", "property": "refractive index and optical absorption", "method": {"name": "r²SCAN+rVV10 by independent particles, moved to HSE06's gap, without excitons, local fields, phonons or spin–orbit coupling", "program": "dft", "known_error": "In our tests on 54 crystals with direct gaps over 1.2 eV, it missed the refractive index measured below the gap by 3% on average, while Abbe numbers were about a quarter too high, and absorption near the edge was often only half the measured."}, "notes": ["Local fields would lower the index and the absorption most for light polarised perpendicular to its layers. In our tests on four layered semiconductors, that index less the one within the layers was 0.2 to 0.6 too high, so a large birefringence may be half the real one, and a small one many times too small or of the wrong sign. If p, d or f levels of Pt and Hg form a band edge, spin–orbit coupling mixes them, which can brighten a weak or forbidden transition, though not one that parity forbids, and can shrink the spread between polarisations.", "The onsets share the error of HSE06's gap. In our tests on nine compounds of Pd, Pt or Ir without moments, none an oxide, fluoride or chloride, HSE06 missed the measured gap by 0.3 eV on average, either way.", "The remaining notes are on the crystal's structure and ground state.", "The gap in r²SCAN+rVV10 is typically 20 to 30% too narrow, by our tests."], "caution": "Some of these results are doubtful; see the notes after them.", "structure": {"cell": {"a": 5.655, "c": 7.794}, "sites": [["Rb", "2d", "1/3", "2/3", 0.1815], ["Pt", "1a", 0, 0, 0], ["Hg", "1b", 0, 0, 0.5], ["H", "6i", 0.1369, 0.8631, 0.8786]], "relaxed_in": "r²SCAN+rVV10", "starting_structure": "a calculated one from the Alexandria database"}, "values": {"refractive_index_at_long_wavelengths": 1.77, "electronic_permittivity": 3.13, "refractive_index_at_589_nm": 1.83, "refractive_index_at_589_nm_by_polarisation": {"across c": 1.8, "along c": 1.88}, "birefringence_at_long_wavelengths": 0.061, "birefringence_at_589_nm": 0.077, "abbe_number": 18, "onset_of_direct_absorption_at_1_per_μm_eV": 4.06, "onset_above_band_gap_eV": 1.18, "onset_of_direct_absorption_at_10_per_μm_eV": 4.32, "direct_absorption_at_589_nm_per_μm": 0, "efficiency_of_an_ideal_solar_cell_0.5_μm_thick_by_direct_absorption_percent": 1.0}, "ground_state": {"method": "r²SCAN+rVV10", "program": "dft", "energy_above_hull_meV_per_atom": 104, "magnetic_order": "none"}, "notes_on_the_results": {"notes": ["Every transition is moved up by 0.55 eV, which makes the least direct gap 2.95 eV, as in HSE06. The band gap in HSE06 is 2.88 eV, and without phonons nothing is absorbed between the two.", "The transition across r²SCAN+rVV10's least direct gap, at L, is weak: its Kane energy 2|p|²/m is 0.02 eV, as a mean over polarisations (0.02 across c and 0.03 along c). The first transition at that point whose mean Kane energy is 1 eV or more lies 1.36 eV higher.", "Direct absorption that is under 1 per μm, but can still matter in a thick piece, begins at the least direct gap of 2.95 eV.", "Some polarisation reaches 1 per μm at 3.93 eV, and at 4.25 eV all of them do, a spread of 0.33 eV. By axis, it is first reached at 3.93 eV across c and 4.25 eV along c.", "Up to 10 eV, the mean ε₂, smoothed by 0.1 eV, has peaks of 1.4 at 4.7 eV, 7.8 at 5.7 eV, 3.5 at 7.1 eV and 1.7 at 8.5 eV.", "Sunlight (AM1.5G) offers 2.5 mA/cm² above the band gap of 2.88 eV, of which a film 500 nm thick on a mirror, with no reflection at its front, absorbs 0.4 by direct transitions. With only the radiative loss of a perfect absorber with that gap, a film's efficiency would be 1.0%.", "Spin–orbit coupling, which is left out, narrows the least direct gap by 0.09 eV, and may move the onsets by as much."]}, "run_times": {"this_property": ["HSE06 single point with band energies (10 atoms, 48 k-points, bands at 2 k-points): 7 s on 16 vCPUs (AMD EPYC).", "r²SCAN+rVV10 single point with independent-particle optics (10 atoms, 100 k-points, 78 bands, k·p interpolation between the k-points): 48 s on 4 vCPUs (Intel Xeon).", "r²SCAN+rVV10 single point with independent-particle optics (10 atoms, 100 k-points, 1 k-point for the optics, 22 empty bands): 31 s on 4 vCPUs (Intel Xeon).", "Together these used 7.1 vCPU-minutes."]}}